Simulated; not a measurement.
{"title": "On β-ZrF₄(100), one Zr atom takes 1 NMe₃", "sort": "ligand addition", "process": "A model of a step in thermal atomic layer etching. Materials and reagents are varied systematically, so this pair needn't be a known or workable etch.", "surface": "β-ZrF₄(100). The reacting atom is one of the top Zr atoms, chosen for its low coordination. It starts with 6 F as neighbours, of which 1 F is terminal.", "notation": "Each energy is that of its equation's right side less the left, so it's negative where energy is released. What isn't in square brackets is a gas. NMe₃ is trimethylamine.", "series": [{"series": "On fluorides and fluorinated surfaces, a metal atom takes 1 NMe₃", "what_changes": "the surface", "here": "β-ZrF₄(100)"}, {"series": "On β-ZrF₄(100), one Zr atom takes 1 of a neutral base", "what_changes": "the ligand", "here": "NMe₃"}, {"series": "On β-ZrF₄(100), one Zr atom takes one NMe₃ after another", "what_changes": "their number", "here": 1}], "method": {"slab": "The slab was cut from the crystal, at r²SCAN+rVV10's lattice, as a stoichiometric and nonpolar one whose ending the learned potential PET-MAD chose. Both its sides were relaxed in r²SCAN+rVV10 before its lowest atoms were held. For this record DFT relaxed all but the 54 held atoms of the slab's 160 (Zr₃₂F₁₂₈), in a periodic cell of 12.59 by 12.59 Å at 75° (1.54 nm²) that is 32.5 Å high.", "dft": "Plane-wave PAW DFT in our DFT code, with a cutoff of 570 eV (around which the plane waves fade out), the Γ point alone, Gaussian smearing of 0.02 eV and a dipole correction. Each gas is one molecule in a box, at the same cutoff. Structures were converged on r²SCAN+rVV10's own forces, to 0.03 eV/Å unless a doubt says otherwise, by our optimiser, in which a learned potential only chooses the next point. Each energy is then a single point with a search for lower electronic states, magnetic ones included. The values in HSE06-D3(BJ), rev-vdW-DF2, RPBE and ωB97M-V are such single points on r²SCAN+rVV10's structures, and not those methods' own minima or saddles. RPBE has no dispersion term, so can put a state that dispersion binds, as it does a large adsorbed molecule, far too high.", "search": "Each changed surface was searched with the potential PET-MAD-S 1.6, learned from r²SCAN without spin, with D3(BJ) added, in 144 to 480 relaxations from random starts, short hot dynamics, ligands placed anew and hops of anions. Only forms in which every ligand is whole and bonded to the reacting atom, and no other metal atom has moved by over 1.6 Å, were counted. Those counts include a deeper search, from new starts and with more moves of anions, for the surface without its Zr atom and 4 F. The vacancy was also searched without the limit on moves, which gained 0.1 eV at most. Molecules' shapes and spins were searched with the learned potential OrbMol-v2. DFT relaxed the lowest one or few of each, and its own lowest is given. A lower form may exist.", "crystal": "The bulk crystal is ZrF₄ in the space group C2/c, relaxed in r²SCAN+rVV10, with a 3×3×4 mesh of k-points."}, "known_errors": ["This sort of step hasn't been checked against measurements on surfaces.", "A search with twice the effort and another seed led DFT to a form of one of the changed surfaces over 0.1 eV lower in 11 of 46 repeated cases (by up to 1.33 eV). Those repeats were made without any deeper search. On halides, slabs with 1.5 to 2.1 times the atoms changed 12 cases' energies by 0.076 eV on average (2.1% of their mean size), and by at most 0.22. VASP, on the same structures and where it found the same total moments, changed 26 cases' energies by 0.035 eV on average (1.3% of their mean size), and by at most 0.18. A finer k-mesh changed 24 cases' energies by 0.007 eV on average (0.2% of their mean size), and by at most 0.08.", "With two or more ligands on the atom, one search alone can miss a far lower form. ", "Molecules and crystals passed our check of the changes between like cases, against measured or tabulated enthalpies, which include the vibrations that these energies lack. r²SCAN+rVV10's mean errors, with their shares of the enthalpies' mean size, were 0.17 eV (5%) for 19 sublimations of halides, 0.10 eV (9%) for 13 gaseous dimers and adducts, 0.31 eV (33%) for 9 gas reactions that each exchange two to four F for Cl (half of it from InF₃ alone) and 0.33 eV (35%) for 4 reactions that form gaseous acetylacetonates. In the first two groups its values mostly lie above the enthalpies. On r²SCAN+rVV10's structures the four shares were 4, 8, 50 and 52% in HSE06-D3(BJ); 11, 10, 39 and 46% in rev-vdW-DF2; 43, 42, 41 and 53% in RPBE; 4, 5, 35 and 24% in ωB97M-V.", "Energies are electronic ones, extrapolated to no smearing, with no zero-point, thermal or entropy terms and no spin–orbit coupling. They hold for this slab and coverage, and the slab's size wasn't varied for this case.", "These are differences between minima. No barrier was calculated, nor any decomposition of the ligands, and each gas is the one written molecule, though some would condense or form larger ones."], "values": [{"quantity": "energy to take up the last ligand", "definition": "[the starting surface] + NMe₃ → [the surface with 1 NMe₃ on its Zr atom]", "eV": {"r²SCAN+rVV10": -1.79, "HSE06-D3(BJ)": -1.63, "rev-vdW-DF2": -1.52, "RPBE": -0.48, "ωB97M-V": -1.78}, "agreement": "The 4 methods with dispersion agree on the sign, and span 0.27 eV, or 15% of r²SCAN+rVV10's value. RPBE, without dispersion, has the same sign as r²SCAN+rVV10."}, {"quantity": "energy for the atom to leave with its ligands", "definition": "[the surface with 1 NMe₃ on its Zr atom] → [the surface without its Zr atom and 4 F] + ZrF₄(NMe₃)", "eV": {"r²SCAN+rVV10": 4.0, "HSE06-D3(BJ)": 3.62, "rev-vdW-DF2": 3.03, "RPBE": 0.56, "ωB97M-V": 4.05}, "agreement": "The 4 methods with dispersion agree on the sign, and span 1.02 eV, or 26% of r²SCAN+rVV10's value. RPBE, without dispersion, has the same sign as r²SCAN+rVV10."}, {"quantity": "energy for the atom to leave as its plain halide", "definition": "[the starting surface] → [the surface without its Zr atom and 4 F] + ZrF₄", "eV": {"r²SCAN+rVV10": 3.45, "HSE06-D3(BJ)": 3.1, "rev-vdW-DF2": 2.56, "RPBE": 0.65, "ωB97M-V": 3.49}, "agreement": "The 4 methods with dispersion agree on the sign, and span 0.93 eV, or 27% of r²SCAN+rVV10's value. RPBE, without dispersion, has the same sign as r²SCAN+rVV10."}, {"quantity": "energy of the whole removal from this site", "definition": "[the starting surface] + NMe₃ → [the surface without its Zr atom and 4 F] + ZrF₄(NMe₃)", "eV": {"r²SCAN+rVV10": 2.22, "HSE06-D3(BJ)": 1.99, "rev-vdW-DF2": 1.51, "RPBE": 0.07, "ωB97M-V": 2.27}, "agreement": "The 4 methods with dispersion agree on the sign, and span 0.76 eV, or 34% of r²SCAN+rVV10's value. RPBE, without dispersion, has the same sign as r²SCAN+rVV10."}, {"quantity": "energy of the whole removal from the bulk crystal", "definition": "[one Zr atom's share of the bulk crystal] + NMe₃ → ZrF₄(NMe₃)", "eV": {"r²SCAN+rVV10": 1.36, "HSE06-D3(BJ)": 1.17, "rev-vdW-DF2": 0.83, "RPBE": -0.2, "ωB97M-V": 1.4}, "agreement": "The 4 methods with dispersion agree on the sign, and span 0.57 eV, or 42% of r²SCAN+rVV10's value. RPBE, without dispersion, has the opposite sign to r²SCAN+rVV10."}], "states": {"about": "All of these are r²SCAN+rVV10's, unless a key names another method. An atom's number is its place in the cell, and a bonded neighbour is any atom within about 1.3 times the sum of the covalent radii. A slab's gap and edges are those of the whole thin slab at its k-points, surface states and underside included, so they aren't the material's own. Where a molecule has no bound empty level, its LUMO is a state of its box. The dipole is the whole cell's, and is positive where its positive end is on top. Numbers differ from state to state. Positions are those of the reacting atom, its ligands and their bonded neighbours, or of the atoms around a vacancy, with the vacuum along +z.", "each": [{"state": "the starting surface", "formula": "Zr₃₂F₁₂₈", "bonded_neighbours_Å": {"Zr25": "F143 1.87, F133 2.02, F110 2.03, F119 2.04, F124 2.05, F116 2.12"}, "bonds_that_tie_it_to_the_surface_Å": {"Zr25": [2.02, 2.03, 2.04, 2.05, 2.12]}, "bader_charges_e": {"Zr25": 2.88}, "gap_eV": {"r²SCAN+rVV10": 5.56, "HSE06-D3(BJ)": 7.06}, "band_edges_from_the_vacuum_eV": {"r²SCAN+rVV10": {"highest_filled": -10.82, "lowest_empty": -5.26}, "HSE06-D3(BJ)": {"highest_filled": -11.98, "lowest_empty": -4.92}}, "dipole_e_Å": 0.01, "positions_Å": "Zr25 15.18 11.83 17.91; F110 17.09 11.22 18.23; F116 15.98 12.85 16.23; F119 13.26 11.81 17.20; F124 15.23 10.32 16.52; F133 14.82 13.74 18.44; F143 14.66 11.03 19.52"}, {"state": "the surface with 1 NMe₃ on its Zr atom", "formula": "Zr₃₂C₃H₉NF₁₂₈", "other_starts_relaxed_by_dft_lie_higher_by_eV": [0.38], "bonded_neighbours_Å": {"Zr25": "F143 1.90, F110 2.06, F133 2.07, F119 2.08, F124 2.12, F116 2.17, N161 2.37"}, "bonds_that_tie_it_to_the_surface_Å": {"Zr25": [2.06, 2.07, 2.08, 2.12, 2.17]}, "ligands'_bonds_to_metal_atoms_Å": ["NMe₃: N161–Zr25 2.37"], "rise_from_its_starting_place_Å": 0.08, "bader_charges_e": {"Zr25": 2.84, "N161": -1.1, "sum over the ligands": 0.19}, "gap_eV": {"r²SCAN+rVV10": 3.92, "HSE06-D3(BJ)": 5.02}, "band_edges_from_the_vacuum_eV": {"r²SCAN+rVV10": {"highest_filled": -8.15, "lowest_empty": -4.23}, "HSE06-D3(BJ)": {"highest_filled": -8.89, "lowest_empty": -3.87}}, "dipole_e_Å": 0.89, "positions_Å": "Zr25 15.15 11.78 17.99; F110 17.09 11.14 18.16; F116 16.04 12.90 16.35; F119 13.27 11.86 17.08; F124 15.31 10.41 16.38; F133 14.56 13.74 18.29; F143 14.34 10.30 18.87; N161 15.68 12.23 20.25; C162 16.24 11.04 20.94; C163 16.66 13.34 20.36; C164 14.42 12.61 20.94; H165 17.21 10.80 20.53; H166 15.56 10.20 20.82; H167 16.35 11.27 22.01; H168 16.89 13.52 21.42; H169 16.25 14.25 19.94; H170 17.58 13.06 19.85; H171 14.61 12.74 22.01; H172 13.69 11.81 20.81; H173 14.03 13.54 20.53"}, {"state": "NMe₃", "formula": "C₃H₉N", "bader_charges_e": {"N1": -1.03}}, {"state": "the surface without its Zr atom and 4 F", "formula": "Zr₃₁F₁₂₄", "other_starts_relaxed_by_dft_lie_higher_by_eV": [0.0, 0.06, 0.11, 0.2], "bonded_neighbours_Å": {"F121": "Zr27 1.91", "F129": "Zr24 1.89", "F109": "Zr21 1.89", "Zr24": "F139 1.89, F129 1.89, F114 2.02, F115 2.12, F140 2.15, F120 2.17", "Zr21": "F109 1.89, F137 1.89, F138 2.05, F110 2.08, F112 2.13, F124 2.15", "Zr23": "F144 1.86, F111 2.04, F113 2.07, F116 2.07, F132 2.08, F123 2.09", "Zr26": "F89 2.03, F69 2.04, F120 2.05, F91 2.05, F67 2.09, F131 2.10, F128 2.11", "F116": "Zr23 2.07, Zr7 2.21"}, "gap_eV": {"r²SCAN+rVV10": 5.34, "HSE06-D3(BJ)": 6.87}, "dipole_e_Å": -0.05, "positions_Å": "Zr21 18.72 9.60 18.00; Zr23 11.12 11.19 16.97; Zr24 13.94 15.61 17.89; Zr26 16.74 14.57 15.05; F109 17.22 10.01 19.06; F116 12.07 10.85 15.17; F121 15.20 10.43 16.27; F129 13.27 13.93 18.42"}, {"state": "ZrF₄(NMe₃)", "formula": "ZrC₃H₉NF₄", "bonded_neighbours_Å": {"Zr1": "F3 1.92, F5 1.92, F2 1.92, F4 1.92, N6 2.45"}, "bader_charges_e": {"Zr1": 2.75, "F2": -0.71, "F3": -0.71, "F4": -0.71, "F5": -0.71, "N6": -1.1}, "homo_lumo_gap_eV": {"r²SCAN+rVV10": 6.0, "HSE06-D3(BJ)": 7.18}, "positions_Å": "Zr1 9.66 8.24 7.39; F2 8.22 9.27 6.63; F3 10.98 8.48 6.02; F4 9.49 6.33 7.34; F5 10.59 9.01 8.88; N6 7.96 7.94 9.13; C7 6.78 7.29 8.55; C8 7.59 9.25 9.68; C9 8.51 7.10 10.20; H10 6.00 7.14 9.31; H11 6.38 7.92 7.75; H12 7.06 6.32 8.14; H13 6.83 9.14 10.46; H14 8.47 9.73 10.10; H15 7.19 9.88 8.88; H16 7.77 6.95 11.00; H17 9.40 7.58 10.62; H18 8.79 6.13 9.79"}, {"state": "ZrF₄", "formula": "ZrF₄", "bonded_neighbours_Å": {"Zr1": "F5 1.90, F3 1.90, F2 1.90, F4 1.90"}, "bader_charges_e": {"Zr1": 2.75, "F5": -0.69}}]}, "run_times": ["r²SCAN+rVV10 relaxation in our DFT code, with the learned potential PET-MAD choosing the steps, 13 runs (155 to 173 atoms): 52 to 1,177 s each on 16 vCPUs (AMD EPYC, Intel Xeon).", "r²SCAN+rVV10 single point in our DFT code, with a search for lower electronic states, 13 runs (155 to 173 atoms): 105 to 336 s each on 16 vCPUs (AMD EPYC, AMD EPYC 9755).", "search for low forms with the learned potential PET-MAD and D3(BJ), 3 runs (155 to 173 atoms): 2,188 to 3,396 s each on 16 vCPUs (AMD EPYC, Intel Xeon).", "search for low forms with the learned potential PET-MAD and D3(BJ), 3 runs (155 to 160 atoms): 2,904 to 3,748 s each on 32 vCPUs (AMD EPYC).", "rev-vdW-DF2 single point in our DFT code, with a search for lower electronic states, 4 runs (155 to 173 atoms): 51 to 318 s each on 16 vCPUs (AMD EPYC, Intel Xeon).", "RPBE single point in our DFT code, with a search for lower electronic states, 4 runs (155 to 173 atoms): 42 to 102 s each on 16 vCPUs (AMD EPYC, Intel Xeon).", "HSE06-D3(BJ) single point in our DFT code, with a search for lower electronic states, 2 runs (155 to 160 atoms): 21 to 23 s each on one H200.", "ωB97M-V single point in our DFT code, with a search for lower electronic states (160 atoms): 59 s on one H200.", "HSE06-D3(BJ) single point in our DFT code, with a search for lower electronic states, 2 runs (155 to 173 atoms): 22 to 30 s each on one H100.", "ωB97M-V single point in our DFT code, with a search for lower electronic states, 3 runs (155 to 173 atoms): 62 to 74 s each on one H100.", "search for a molecule's low forms with the learned potential OrbMol-v2, 3 runs (5 to 18 atoms): 13 to 56 s each on 8 vCPUs (AMD EPYC, Intel Xeon).", "r²SCAN+rVV10 relaxation of a molecule in our DFT code, with the learned potential OrbMol-v2 choosing the steps, 3 runs (5 to 18 atoms): 17 to 39 s each on 16 vCPUs (AMD EPYC).", "r²SCAN+rVV10 single point of a molecule in our DFT code, with a search for lower electronic states, 2 runs (5 to 13 atoms): 40 to 44 s each on 8 vCPUs (AMD EPYC).", "rev-vdW-DF2 single point of a molecule in our DFT code, with a search for lower electronic states, 2 runs (5 to 13 atoms): 20 to 22 s each on 8 vCPUs (AMD EPYC).", "RPBE single point of a molecule in our DFT code, with a search for lower electronic states, 2 runs (5 to 13 atoms): 11 to 12 s each on 8 vCPUs (AMD EPYC).", "HSE06-D3(BJ) single point of a molecule in our DFT code, with a search for lower electronic states (13 atoms): 30 s on 8 vCPUs (AMD EPYC).", "ωB97M-V single point of a molecule in our DFT code, with a search for lower electronic states (13 atoms): 89 s on 8 vCPUs (AMD EPYC).", "r²SCAN+rVV10 single point of a molecule in our DFT code, with a search for lower electronic states (18 atoms): 72 s on 16 vCPUs (Intel Xeon).", "rev-vdW-DF2 single point of a molecule in our DFT code, with a search for lower electronic states (18 atoms): 56 s on 16 vCPUs (Intel Xeon).", "RPBE single point of a molecule in our DFT code, with a search for lower electronic states (18 atoms): 20 s on 16 vCPUs (AMD EPYC 9755).", "HSE06-D3(BJ) single point of a molecule in our DFT code, with a search for lower electronic states (18 atoms): 12 s on one H100.", "ωB97M-V single point of a molecule in our DFT code, with a search for lower electronic states (18 atoms): 18 s on one H100.", "HSE06-D3(BJ) single point of a molecule in our DFT code, with a search for lower electronic states (5 atoms): 12 s on one H200.", "ωB97M-V single point of a molecule in our DFT code, with a search for lower electronic states (5 atoms): 14 s on one H200.", "r²SCAN+rVV10 single point of the bulk crystal in our DFT code, with a search for lower electronic states (30 atoms): 18 s on 16 vCPUs (AMD EPYC).", "rev-vdW-DF2 single point of the bulk crystal in our DFT code, with a search for lower electronic states (30 atoms): 11 s on 16 vCPUs (AMD EPYC).", "RPBE single point of the bulk crystal in our DFT code, with a search for lower electronic states (30 atoms): 10 s on 16 vCPUs (AMD EPYC).", "HSE06-D3(BJ) single point of the bulk crystal in our DFT code, with a search for lower electronic states (30 atoms): 23 s on one H200.", "ωB97M-V single point of the bulk crystal in our DFT code, with a search for lower electronic states (30 atoms): 36 s on one H200."]}